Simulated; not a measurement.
{"fragment": "Ti(CH3NCH2)(N(CH3)2)", "formula": "TiC4H11N2", "face": "Ti₅Si₃(0001)", "about": "Part of a network of reactions for the thermal atomic layer deposition of Ti5Si3 on itself. The slab was cut from the crystal at rev-vdW-DF2's lattice (a = 7.444, c = 5.105 Å), and is 7.7 Å thick, with its lowest 53% of atoms held and Si and Ti outermost. In rev-vdW-DF2 it had the lowest surface energy of 13 endings of 3 low-index faces that aren't polar, each in its smallest cell, at chemical potentials midway between those of the film's equilibria with its two neighbouring solids. It's a magnet in rev-vdW-DF2, with up to 0.3 μB on an atom, and the learned potentials that proposed its structures take no spin. In rev-vdW-DF2's tests of this slab with Cl, CO and an adatom, a finer k-mesh than the energies' moved an energy of adsorption by up to 0.005 eV (0.2%), and more held layers by 0.08 eV (3.8%), where the percentages are of those energies' mean size. The moments lie in the slab's held underside, and the calculated crystal has none. They vary by a few μB a cell with the method and the k-mesh, at little cost in energy. r²SCAN+rVV10 would make the clean slab a stronger magnet, and 10 meV an atom lower than without spin, but that state isn't used.", "method": "Plane-wave PAW DFT. rev-vdW-DF2 made the structures and vibrations, from starts that learned potentials proposed, and r²SCAN+rVV10, optB88-vdW and RPBE are single points on those structures. optB88-vdW is close kin to rev-vdW-DF2, so their agreement shows little, and RPBE has no dispersion, so it binds large fragments too weakly. A star marks what is adsorbed. Each fragment is alone in its cell on a clean face, where a film that grows is crowded and rough. Energies are electronic, with no zero-point energy unless they say so. The slab is Ti54Si36, with its lowest 48 atoms held, in a cell of 1.44 nm² by 25 Å, with a dipole correction. Its k-mesh is 2×2 shifted for structures and 3×3 shifted for energies, which are extrapolated from a Gaussian smearing of 0.2 eV. Each energy had a search for lower electronic states. rev-vdW-DF2's also tested for a magnet, and the other methods have spin only where it found one. Free molecules and solids were relaxed in rev-vdW-DF2 too, in cells and meshes of their own, and each method has one cutoff for them and the slab. Atoms count as bonded within 1.22 times the sum of their covalent radii plus 0.1 Å, and hollows of different stacking aren't told apart. Wavenumbers are with the slab held still, so by the reduced mass the stretch of a bond to one of its atoms is too low, by up to about half where that atom is much the lighter.", "search": "The learned potential PET-MAD relaxed 112 starts, which were made by docking it at random sites. It then tried 96 changes to the lowest. Another learned potential relaxed 144 more starts. DFT relaxed 3 of the proposed structures.", "known_errors": ["Against 9 binding energies of H, O and small molecules on Ru, Rh and Ir, derived from measurements, the mean absolute error was 0.33 eV (29% of the mean size) in rev-vdW-DF2, 0.49 (43%) in r²SCAN+rVV10, 0.33 (29%) in optB88-vdW and 0.29 (25%) in RPBE. In rev-vdW-DF2, all of them were too strong. RPBE's error is mostly that of NH₃ and two alkanes, which it binds too weakly or not at all. In rev-vdW-DF2, 7 differences between them of over 0.2 eV (0.61 on average) were 25% off, and 100% had the right sign. So rev-vdW-DF2 missed our pass mark (0.2 eV and 25%, with differences under 50% off and 85% right in sign). Trends between faces are barely tested. No measured case had a halogen, a precursor or a large ligand, or was on Mo or a compound.", "In all 26 whole reactions that were checked against tabulated enthalpies (of metal halides, carbonyls and RuO₄), all four methods put the way from the gaseous precursor to the film too far uphill, by a mean 1.6 to 1.9 eV a molecule (47% to 57% of the mean size). Their spread doesn't show this error, and how it's shared among the steps is unknown.", "A random 75 early fragments were searched again, about three times as hard and from another seed. In rev-vdW-DF2 that found a state over 0.1 eV lower (3% of a mean formation energy) in 6 of them, by at most 0.8 eV. The larger ones among them had had about 50 to 65 starts on PET-MAD, where later ones have 112."], "first_starts_that_became_something_else_on_PET-MAD": {"Ti(N(CH3)2)(CH3NCH)* + H*": 2}, "formation_energy_eV": {"reaction": "Ti(solid) + 4 CH4(g) + 2 NH3(g) → Ti(CH3NCH2)(N(CH3)2)* + 5.5 H2(g)", "rev-vdW-DF2": 0.12, "r²SCAN+rVV10": 0.44, "optB88-vdW": 0.02, "RPBE": 2.56, "range": "2.54 eV, 324% of their mean size (0.42 eV without RPBE)", "signs": "too near zero to tell"}, "in_rev-vdW-DF2": {"bonded": "Ti to 2 Si and 3 Ti; C to 2 Ti; H to 1 Ti; N to 1 Ti (×2)", "bonds_to_the_slab_Å": {"Ti1–Si(s)": [2.48, 2.76], "Ti1–Ti(s)": [2.7, 2.83, 3.02], "C2–Ti(s)": [2.28, 2.4], "H3–Ti(s)": [2.11], "N5–Ti(s)": [2.13], "N14–Ti(s)": [2.17]}, "own_bonds_Å": {"Ti1–N5": 2.08, "C2–N5": 1.46, "N5–C6": 1.47, "Ti1–N14": 2.12, "C10–N14": 1.48, "N14–C15": 1.48}, "bader_charge_e": -0.39, "bader_charges_e": {"Ti1": 1.32, "C2": -0.16, "N5": -1.16, "C6": 0.3, "C10": 0.28, "N14": -1.18, "C15": 0.28}, "work_function_eV": {"clean": 4.54, "with_it": 3.73}, "d_band_centre_of_the_bonded_atoms_when_clean_eV": 1.02, "moment_of_the_cell_μB": {"clean": 2.07, "with_it": 3.3}, "largest_move_of_a_slab_atom_Å": 0.38, "wavenumbers_cm-1": "83 88 106 112 128 165 168 205 212 215 232 250 255 269 284 364 377 437 480 530 641 841 879 1007 1022 1060 1075 1080 1083 1111 1148 1189 1201 1343 1379 1391 1403 1408 1418 1430 1433 1441 1449 2573 2829 2858 2860 2878 2908 2923 2934 2951 2995 3006", "poses_and_their_eV_above_it_on_the_structures_mesh": [["Ti to 2 Si and 3 Ti; C to 2 Ti; H to 1 Ti; N to 1 Ti (×2)", 0.0], ["Ti to 3 Si and 3 Ti; C to 2 Ti; N to 1 Ti (×2); C to 1 Ti; H to 1 Ti", 0.26]], "structure_Å": "Ti1 0.00 0.00 1.37; C2 1.64 2.80 1.52; H3 0.72 3.41 1.81; H4 2.47 3.24 2.10; N5 1.45 1.40 1.87; C6 2.32 0.91 2.95; H7 2.07 1.39 3.91; H8 2.21 -0.19 3.06; H9 3.39 1.09 2.73; C10 -2.03 1.63 2.85; H11 -3.05 1.81 3.22; H12 -1.78 2.46 2.16; H13 -1.34 1.67 3.72; N14 -1.94 0.33 2.16; C15 -2.35 -0.72 3.12; H16 -1.79 -0.62 4.07; H17 -2.19 -1.72 2.71; H18 -3.43 -0.63 3.36; Ti(s) -0.12 -0.68 -1.24; Ti(s) 1.94 1.32 -0.20; Ti(s) -2.75 0.32 0.15; Si(s) 1.95 -1.49 0.11; Si(s) -0.60 1.65 -0.37; Ti(s) 0.44 3.96 -0.21"}, "doubts": ["Some of these results are doubtful; see the notes after them."], "notes_on_the_results": {"doubts": ["It has no spin in r²SCAN+rVV10, which would make the slab a stronger magnet. Its energy includes rev-vdW-DF2's change with spin less the clean slab's, of -0.04 eV.", "It had the program's warning on its electronic state: unconfirmed state."]}, "run_times": ["a search for a fragment's poses with the learned potential PET-MAD (108 atoms): 1,100 s on 16 vCPUs (Intel Xeon).", "relaxations with a learned potential, and not DFT (108 atoms): 42 s on one shared H100.", "rev-vdW-DF2 relaxation of a slab, 4 runs (90 to 108 atoms): 360 to 3,638 s each on 16 vCPUs (AMD EPYC, Intel Xeon).", "rev-vdW-DF2 single point on a slab, with a search for lower electronic states, 4 runs (90 to 108 atoms): 38 to 9,352 s each on 16 vCPUs (AMD EPYC, Intel Xeon).", "r²SCAN+rVV10 single point on a slab, with a search for lower electronic states, 2 runs (90 to 108 atoms): 334 to 656 s each on 16 vCPUs (Intel Xeon).", "optB88-vdW single point on a slab, with a search for lower electronic states (90 atoms): 889 s on 16 vCPUs (AMD EPYC).", "RPBE single point on a slab, with a search for lower electronic states (90 atoms): 1,175 s on 16 vCPUs (AMD EPYC).", "rev-vdW-DF2 single point on a slab, with a search for lower electronic states (108 atoms): 941 s on 32 vCPUs (AMD EPYC).", "rev-vdW-DF2 force constants of an adsorbate by finite differences in the DFT code, 3 runs (108 atoms): 1,720 to 2,380 s each on 16 vCPUs (AMD EPYC, Intel Xeon).", "optB88-vdW single point on a slab, with a search for lower electronic states (108 atoms): 486 s on 32 vCPUs (AMD EPYC).", "RPBE single point on a slab, with a search for lower electronic states (108 atoms): 1,026 s on 32 vCPUs (AMD EPYC)."]}